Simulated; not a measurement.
{"formula": "FeSi", "space_group": "P2_13", "property": "the band gap in the modified Becke–Johnson potential, a semilocal stand-in for a hybrid", "method": {"name": "the mBJ potential, starting from the crystal as relaxed in r²SCAN", "program": "VASP 6.6.1", "run_in": "mBJ", "in_general": "Tran and Blaha's potential (2009) is made for gaps. It is self-consistent on the ground state's structure and magnetic order, without spin–orbit coupling. In our tests against measured gaps, it erred by 0.2 eV without bias for 29 common s–p semiconductors, where r²SCAN was 0.55 too low. mBJ averaged 0.7 too low for wide-gap insulators, 0.4 for empty d shells and 1.3 for copper(I). Open d shells can be far off. VASP gives the potential and its levels, and our own scripts find the band edges.", "caveats": ["The authors of mBJ fitted its two parameters to the measured band gaps of 23 solids, and this crystal may have been among them."]}, "values": {"band_gap_in_mBJ_in_eV": 0, "excess_of_the_least_direct_gap_over_the_band_gap_in_mBJ_in_eV": null}, "structure": {"cell": {"a": 4.445}, "sites": [["Fe", "4a", 0.1109, 0.1109, 0.1109], ["Si", "4a", 0.4052, 0.4052, 0.4052]], "relaxed_in": "r²SCAN", "starting_structure": "a calculated one from the Materials Project"}, "notes_on_the_results": {"notes": ["Band gap in mBJ, by VASP, on the structure and in the magnetic order that r²SCAN gave: none, as the valence and conduction bands overlap, by at least 0.28 eV. It keeps the ground state's symmetry and order of moments, so a gapped state with the orbitals or the charges ordered otherwise would be missed.", "The potential's strength c, which follows from the cell's mean of |∇ρ|/ρ, is 1.10. Becke and Johnson's own potential has c = 1.", "Band gap in r²SCAN itself, by our DFT code in the ground state: none, as the valence and conduction bands overlap, by at least 0.46 eV.", "Moments within atomic spheres in mBJ: Fe 0.78 to 0.94 μB (r²SCAN has 1.16 to 1.50)."]}, "run_times": {"this_calculation": ["VASP, mBJ ground state and band-edge search, including its r²SCAN start (16 atoms, 147 k-points, spin-polarised): 43 min on 16 vCPUs (Intel Xeon)."]}}